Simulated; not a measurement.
{"formula": "BaSb2O6", "space_group": "P-31m", "property": "Seebeck coefficient against doping and temperature", "of": {"carriers": "electrons"}, "method": {"name": "Boltzmann equation at a constant relaxation time, on r²SCAN's bands with spin–orbit coupling", "program": "The DFT code and BoltzTraP2 26.3.1"}, "notes": ["BoltzTraP2 interpolated the bands from 67 k-points that symmetry leaves distinct, and misses further points near the edges by about 3 meV.", "Each mass is that of one parabolic band with as many electrons and the same conductivity or Seebeck coefficient.", "The values without an axis are for grains of all orientations side by side.", "While one sign of carrier conducts, the coefficient depends on how the relaxation time changes with energy, and not on its length. The second set of values has scattering in proportion to the density of states, which in doped crystals missed measurements by more, nearly always falling short, and sometimes had the wrong sign.", "The highest power factor is sought among the dopings of 10¹⁷ to 10²¹ per cm³ that give the coefficient the carriers' own sign, and leave the Fermi level within 0.5 eV of the gap.", "Doping only moves the Fermi level in the static crystal's bands, which is crude at 10²¹ per cm³. Phonon drag and polarons are left out, and whether the crystal can be so doped or so heated isn't calculated.", "The remaining notes are on the crystal's structure and ground state.", "The gap in r²SCAN is typically 20 to 30% too narrow, by our tests."], "caution": "Some of these results are doubtful; see the notes after them.", "values": {"net_doping_per_cm3": [1e+18, 1e+19, 1e+20, 1e+21], "seebeck_coefficient_microvolt_per_K": {"300 K": [-390, -201, -63, null], "600 K": [-481, -286, -116, null], "900 K": [-536, -339, -158, null]}, "seebeck_coefficient_with_scattering_by_density_of_states_microvolt_per_K": {"300 K": [-339, -157, -37, null], "600 K": [-429, -236, -76, null], "900 K": [-481, -285, -109, null]}, "seebeck_coefficient_by_axis_microvolt_per_K": {"a": {"300 K": [-390, -201, -63, null], "600 K": [-482, -287, -117, null], "900 K": [-537, -341, -160, null]}, "c": {"300 K": [-389, -199, -61, null], "600 K": [-478, -283, -112, null], "900 K": [-530, -334, -151, null]}}, "conductivity_over_relaxation_time_1e18_per_ohm_m_s": {"300 K": [0.062, 0.62, 5.8, null], "600 K": [0.06, 0.59, 5.6, null], "900 K": [0.057, 0.57, 5.4, null]}, "conductivity_over_relaxation_time_by_axis_1e18_per_ohm_m_s": {"a": {"300 K": [0.071, 0.7, 6.6, null], "600 K": [0.068, 0.68, 6.4, null], "900 K": [0.065, 0.65, 6.2, null]}, "c": {"300 K": [0.046, 0.46, 4.2, null], "600 K": [0.044, 0.43, 4.0, null], "900 K": [0.041, 0.41, 3.8, null]}}, "fermi_level_above_the_conduction_band_bottom_eV": {"300 K": [-0.05, 0.02, 0.17, null], "600 K": [-0.16, -0.03, 0.15, null], "900 K": [-0.29, -0.1, 0.12, null]}, "conductivity_mass_in_electron_masses": {"300 K": [0.45, 0.45, 0.49, null], "600 K": [0.47, 0.47, 0.5, null], "900 K": [0.49, 0.5, 0.52, null]}, "seebeck_mass_in_electron_masses": {"300 K": [0.45, 0.45, 0.46, null], "600 K": [0.45, 0.46, 0.47, null], "900 K": [0.46, 0.46, 0.47, null]}, "highest_power_factor_over_relaxation_time_1e10_W_per_m_K2_s": {"300 K": 2.8, "600 K": 7.7, "900 K": 14}, "doping_at_that_power_factor_per_cm3": {"300 K": 3e+19, "600 K": 7e+19, "900 K": 1e+20}, "seebeck_coefficient_at_that_power_factor_microvolt_per_K": {"300 K": -130, "600 K": -135, "900 K": -137}, "gap_of_these_bands_eV": 3.79}, "structure": {"cell": {"a": 5.323, "c": 5.808}, "sites": [["Ba", "1a", 0, 0, 0], ["Sb", "2d", "1/3", "2/3", 0.5], ["O", "6k", 0.3851, 0, 0.6928]], "relaxed_in": "r²SCAN", "starting_structure": "a measured one from the Crystallography Open Database"}, "ground_state": {"method": "r²SCAN", "program": "dft", "energy_above_hull_meV_per_atom": 0, "magnetic_order": "none"}, "notes_on_the_results": {"notes": ["The bands have a gap of 3.79 eV, against a gap of 3.79 eV without spin–orbit coupling.", "Within 0.3 eV of their bottom, the conduction bands have minima at Γ (one valley).", "A null Seebeck coefficient at one doping is where the Fermi level would lie over 0.5 eV beyond the gap, which wasn't calculated.", "The remaining notes are on the crystal's structure and ground state.", "Learned potentials relaxed some other structures of this formula and put them higher, and DFT didn't calculate them, so one may still be lower."], "on_the_method": {"known_error": "In our only tests with gaps over 1 eV in r²SCAN, on three oxides and TiCoSb, whose gaps reach 2.2 eV, it fell short of all 14 measured coefficients, typically by a third."}}, "run_times": {"this_property": ["r²SCAN+SOC single point with band energies, 2 runs (9 atoms, 81 k-points): 11 s (bands at 57 k-points) and 14 s (bands at 44 k-points) on 16 vCPUs.", "r²SCAN+SOC single point with band energies (9 atoms, 81 k-points, bands at 6 k-points): 12 s on 4 vCPUs (AMD EPYC).", "BoltzTraP2, band interpolation and Boltzmann transport (9 atoms, 12 bands, 67 irreducible k-points): 8 s on 4 vCPUs (Intel Xeon).", "BoltzTraP2, band interpolation and search for valleys (9 atoms, 12 bands, 67 irreducible k-points): 3 s on 4 vCPUs (Intel Xeon).", "Together these used 8.2 vCPU-minutes."]}}